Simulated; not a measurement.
{"formula": "BaTiSe3", "space_group": "P6_3/mmc", "property": "Seebeck coefficient against doping and temperature", "of": {"carriers": "holes"}, "method": {"name": "Boltzmann equation at a constant relaxation time, on HSE06's bands with spin–orbit coupling, as our own script fitted them to its levels and r²SCAN's", "program": "The DFT code and BoltzTraP2 26.3.1", "known_error": "In our tests on five undoped semimetals at 300 K, it had the wrong sign in two, and missed the measured coefficients by 8 to 79 μV/K, while it gave another, Fe₂VAl, a false gap of about 1 eV. In later tests with the DFT code on ScAs and WSi₂, whose bands overlap by over 1 eV, it had the right signs, and missed their small coefficients by up to 7 μV/K. Our only test on a doped crystal whose bands overlap by over 0.1 eV in r²SCAN was Cu₃SbSe₄, which is really a semiconductor, and there it missed measured coefficients by up to 370 μV/K."}, "notes": ["BoltzTraP2 interpolated the bands from 241 k-points that symmetry leaves distinct, and misses further points near the edges by about 2 meV.", "Each mass is that of one parabolic band with as many holes and the same conductivity or Seebeck coefficient. Those are of the holes alone, and count the undoped crystal's own among them.", "The values without an axis are for grains of all orientations side by side.", "While one sign of carrier conducts, the coefficient depends on how the relaxation time changes with energy, and not on its length. The second set of values has scattering in proportion to the density of states, which in doped crystals missed measurements by more, nearly always falling short, and sometimes had the wrong sign. Among undoped semimetals it had the measured sign in CoSi, NbP, NbAs, TaAs and ScAs, but on r²SCAN's bands not in Fe₂VAl.", "Doping only moves the Fermi level in the static crystal's bands, which is crude at 10²¹ per cm³. Phonon drag and polarons are left out, and whether the crystal can be so doped or so heated isn't calculated."], "caution": "Some of these results are doubtful; see the notes after them.", "structure": {"cell": {"a": 7.028, "c": 6.008}, "sites": [["Ba", "2c", "1/3", "2/3", 0.25], ["Ti", "2a", 0, 0, 0], ["Se", "6h", 0.8306, 0.6612, 0.25]], "relaxed_in": "r²SCAN+rVV10", "starting_structure": "a calculated one from the Materials Project"}, "values": {"net_doping_per_cm3": [1e+18, 1e+19, 1e+20, 1e+21], "seebeck_coefficient_microvolt_per_K": {"300 K": [-55, -30, 106, 46], "600 K": [-33, -25, 47, 104], "900 K": [-11, -7, 30, 134]}, "seebeck_coefficient_with_scattering_by_density_of_states_microvolt_per_K": {"300 K": [-2, 13, 77, -1], "600 K": [-23, -19, 22, 21], "900 K": [-45, -43, -24, 36]}, "seebeck_coefficient_by_axis_microvolt_per_K": {"a": {"300 K": [95, 110, 128, 35], "600 K": [122, 126, 145, 87], "900 K": [144, 145, 156, 129]}, "c": {"300 K": [-201, -192, 23, 82], "600 K": [-168, -166, -112, 149], "900 K": [-128, -126, -100, 147]}}, "conductivity_over_relaxation_time_1e18_per_ohm_m_s": {"300 K": [3.4, 3.4, 5.4, 38], "600 K": [9.6, 9.5, 9.9, 38], "900 K": [17, 17, 17, 39]}, "conductivity_over_relaxation_time_by_axis_1e18_per_ohm_m_s": {"a": {"300 K": [2.6, 2.7, 6.4, 44], "600 K": [6.7, 6.9, 9.2, 42], "900 K": [11, 11, 13, 40]}, "c": {"300 K": [5.2, 4.7, 3.4, 26], "600 K": [15, 15, 11, 31], "900 K": [29, 28, 25, 36]}}, "undoped_seebeck_coefficient_microvolt_per_K": {"300 K": -58, "600 K": -34, "900 K": -11}, "undoped_seebeck_coefficient_with_scattering_by_density_of_states_microvolt_per_K": {"300 K": -4, "600 K": -24, "900 K": -46}, "undoped_seebeck_coefficient_by_axis_microvolt_per_K": {"a": {"300 K": 93, "600 K": 122, "900 K": 143}, "c": {"300 K": -202, "600 K": -168, "900 K": -128}}, "undoped_conductivity_over_relaxation_time_1e18_per_ohm_m_s": {"300 K": 3.4, "600 K": 9.6, "900 K": 17}, "undoped_conductivity_over_relaxation_time_by_axis_1e18_per_ohm_m_s": {"a": {"300 K": 2.5, "600 K": 6.7, "900 K": 11}, "c": {"300 K": 5.3, "600 K": 15, "900 K": 29}}, "undoped_carriers_of_each_sign_per_cm3": {"300 K": 3.1e+19, "600 K": 9.1e+19, "900 K": 1.8e+20}, "fermi_level_below_the_valence_band_top_eV": {"300 K": [0.02, 0.02, 0.07, 0.27], "600 K": [0.02, 0.03, 0.06, 0.25], "900 K": [0.02, 0.02, 0.05, 0.22]}, "conductivity_mass_in_electron_masses": {"300 K": [0.61, 0.61, 0.58, 0.74], "600 K": [0.62, 0.62, 0.62, 0.74], "900 K": [0.68, 0.68, 0.68, 0.76]}, "seebeck_mass_in_electron_masses": {"300 K": [1.3, 1.3, 1.2, 1.5], "600 K": [1.3, 1.3, 1.3, 1.9], "900 K": [1.6, 1.6, 1.6, 2.0]}, "highest_power_factor_over_relaxation_time_1e10_W_per_m_K2_s": {"300 K": 8.5, "600 K": 41, "900 K": 70}, "doping_at_that_power_factor_per_cm3": {"300 K": 2e+20, "600 K": 1e+21, "900 K": 1e+21}, "seebeck_coefficient_at_that_power_factor_microvolt_per_K": {"300 K": 88, "600 K": 104, "900 K": 134}, "with_a_coefficient_of_at_least_100_microvolt_per_K": {"highest_power_factor_over_relaxation_time_1e10_W_per_m_K2_s": {"300 K": 8.2}, "doping_at_that_power_factor_per_cm3": {"300 K": 2e+20}, "seebeck_coefficient_at_that_power_factor_microvolt_per_K": {"300 K": 101}}, "overlap_of_these_bands_eV": 0.01}, "ground_state": {"method": "r²SCAN+rVV10", "program": "dft", "energy_above_hull_meV_per_atom": 5, "magnetic_order": "none"}, "notes_on_the_results": {"notes": ["The bands are r²SCAN's, corrected by a fit to HSE06's own levels at 48 k-points. Near the edges the fit misses a point that is left out of it by about 13 meV, on average.", "The bands have next to no gap or overlap, against an overlap of 0.22 eV in r²SCAN with spin–orbit coupling. A narrow gap or an overlap can change much with the method, and these results with it.", "Within 0.3 eV of their top, the valence bands have maxima at Γ (one valley).", "If the real crystal has a gap, even HSE06 may leave it too narrow or closed, since the structure was relaxed without one, which can move the bonds that set it.", "The undoped crystal's own electrons and holes change the coefficient by 10 μV/K or more up to 10²⁰ per cm³ at 300 K, up to 10²⁰ at 600 K and up to 10²¹ at 900 K, and the second set's often at heavier doping and lower temperature too. Those values, of which some even have their sign reversed, hang on the overlap, and on giving electrons and holes the same relaxation time.", "The undoped values hang on the overlap, and the coefficient above all on the assumption that electrons and holes have the same relaxation time.", "The highest power factor is sought among the dopings of 10¹⁷ to 10²¹ per cm³ that give the coefficient the carriers' own sign, and leave the Fermi level within 0.5 eV of the overlap. At 600 and 900 K it is still rising at one of those limits. At 300 K its coefficient is under 100 μV/K in size, so the carriers' own conduction of heat would leave a poor thermoelectric."]}, "run_times": {"this_property": ["r²SCAN single point, 2 runs (10 atoms): 12 s (4×4×4 k-mesh) and 24 s (392 k-points) on 4 vCPUs (AMD EPYC).", "r²SCAN single point with band energies, 2 runs (10 atoms, 252 k-points): 17 s (bands at 102 k-points) and 21 s (bands at 265 k-points) on 16 vCPUs (AMD EPYC).", "r²SCAN single point with band energies, 2 runs (10 atoms, 252 k-points): 23 s (bands at 21 k-points) and 24 s (bands at 29 k-points) on 4 vCPUs (AMD EPYC).", "r²SCAN+SOC single point with band energies, 12 runs (10 atoms, 252 k-points): from 15 s (bands at 4 k-points) to 59 s (bands at 79 k-points) on 16 vCPUs, summing to 7.0 min.", "Gaussian-process model of a hybrid's correction to the bands, 4 runs: 1 to 2 s each on 4 vCPUs (Intel Xeon), summing to 6 s.", "HSE06+SOC single point with band energies, 4 runs (10 atoms, 3×3×3 k-mesh, light settings): from 7.2 min (bands at 9 k-points) to 10 min (bands at 12 k-points) on 32 vCPUs (AMD EPYC), summing to 34 min.", "BoltzTraP2, band interpolation and Boltzmann transport (10 atoms, 7 bands, 241 irreducible k-points): 8 s on 4 vCPUs (Intel Xeon).", "BoltzTraP2, band interpolation and search for valleys (10 atoms, 7 bands, 241 irreducible k-points): 7 s on 4 vCPUs (Intel Xeon).", "Together these used 20 vCPU-hours."]}}